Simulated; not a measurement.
{"formula": "LiMo2SbO8", "space_group": "C2/c", "property": "band gap", "method": {"name": "HSE06, without phonons or spin–orbit coupling, but for the values that name the coupling", "program": "dft", "known_error": "In our tests on 25 oxides of early transition metals to which it gave 2 to 4 eV, HSE06 missed the measured gap, mostly an edge of absorption, by 0.4 eV on average, and was usually too wide."}, "notes": ["HSE06's band edges were sought on its k-mesh, at points where the ground state's bands lie at or near their edges, and where its own levels pointed to a narrower gap. So a place that symmetry doesn't fix is usually taken from those bands, and is only rough.", "The change that spin–orbit coupling makes to the gap is from HSE06 made self-consistent with it.", "Coordinates of k are in the reciprocal axes of the conventional cell."], "structure": {"cell": {"a": 21.672, "b": 4.943, "c": 5.56, "beta": 100.37}, "sites": [["Li", "4c", 0.25, 0.25, 0], ["Mo", "8f", 0.1387, 0.2481, 0.2825], ["Sb", "4e", 0, 0.69, 0.25], ["O", "8f", 0.0526, 0.4097, 0.1175], ["O", "8f", 0.1048, 0.0454, 0.487], ["O", "8f", 0.1612, 0.4542, 0.9551], ["O", "8f", 0.2102, 0.0931, 0.2811]], "relaxed_in": "r²SCAN", "starting_structure": "a calculated one from the Materials Project"}, "values": {"band_gap_eV": 2.8, "gap_type": "indirect", "valence_top_at": "Γ", "conduction_bottom_at": "near k = (0.33, 0.27, 0)", "least_direct_gap_eV": 2.83, "least_direct_gap_at": "near k = (0, 0.21, 0)", "band_gap_with_spin_orbit_eV": 2.78, "least_direct_gap_with_spin_orbit_eV": 2.81}, "ground_state": {"method": "r²SCAN", "program": "dft", "energy_above_hull_meV_per_atom": 6, "band_gap_eV": 2.09, "band_gap_with_spin_orbit_eV": 2.07, "magnetic_order": "none"}, "run_times": {"this_property": ["HSE06 single point with band energies, 2 runs (24 atoms): 32 s (15 k-points, bands at 2 k-points) and 55 s (36 k-points, bands at 6 k-points) on 16 vCPUs (AMD EPYC).", "HSE06+SOC single point with band energies (24 atoms, 15 k-points, bands at 2 k-points): 1.8 min on 32 vCPUs (AMD EPYC).", "Together these used 81 vCPU-minutes."]}}